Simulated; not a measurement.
{"series": "ZrO2 with 2n Y on cation sites and n anion vacancies, in a cell of 32 formula units, with the dopants in quasi-random arrangement 2, stress-free", "what_changes": "the number n", "about": "These values are gathered from the members' own records, and the series may have further members that aren't given here. A pair of members is compared in the methods that have both. The methods disagree on it if two put it in opposite orders, each by more than any stated margin, and it's otherwise too close to tell if one is within that margin. Signs are counted likewise. A percentage is null where the mean size is within the margin. Agreement between methods doesn't show that they're right.", "quantities": [{"quantity": "the monoclinic (P2₁/c) phase's energy over the polar phase's, in meV per formula unit"}, {"quantity": "the tetragonal (P4₂/nmc) phase's energy over the polar phase's, in meV per formula unit"}, {"quantity": "the polar phase's gap, in eV", "methods_and_checks": ["DFT, from structures that the learned potential PET-MAD proposed. Each semilocal functional has its own relaxations, and any other method is a single point on those of r²SCAN+rVV10. The gap counts a defect's level. The nearest checks against measurements follow. The HSE06 gap, against a film of Hf0.5Zr0.5O2: 6% too high on 1 value (mark 10%). This met our marks."], "agreement": {"margin": 0.03, "all methods": {"on_each_pair's_order": {"agree": 3, "disagree": 0}}, "r²SCAN against r²SCAN+rVV10": {"on_each_pair's_order": {"agree": 3, "disagree": 0}, "mean_difference": 0.0267, "mean_absolute_difference_as_percent_of_the_mean_size": 0.7}, "PBEsol against r²SCAN+rVV10": {"on_each_pair's_order": {"agree": 3, "disagree": 0}, "mean_difference": -0.473, "mean_absolute_difference_as_percent_of_the_mean_size": 11.6}, "LDA against r²SCAN+rVV10": {"on_each_pair's_order": {"agree": 3, "disagree": 0}, "mean_difference": -0.477, "mean_absolute_difference_as_percent_of_the_mean_size": 11.7}, "HSE06 against r²SCAN+rVV10": {"on_each_pair's_order": {"agree": 3, "disagree": 0}, "mean_difference": 1.1, "mean_absolute_difference_as_percent_of_the_mean_size": 27.0}}}, {"quantity": "the barrier to uniform reversal by the tetragonal structure, in meV per formula unit"}, {"quantity": "the barrier to uniform reversal across the cation planes, in meV per formula unit"}, {"quantity": "the barrier on the lowest free path found, in meV per formula unit"}, {"quantity": "the polarisation that reverses by the tetragonal structure, in μC/cm²", "methods_and_checks": ["DFT, from structures that the learned potential PET-MAD proposed. Each semilocal functional has its own relaxations, and any other method is a single point on those of r²SCAN+rVV10. The nearest checks against measurements follow, for r²SCAN+rVV10. The polarisation by the tetragonal route, against spontaneous ones inferred from Y-doped HfO2 films: 12% off on 3 values (mark 20%). This met our marks. That polarisation, against √3 times the remanent one of (111) HfO2 films with Ce, Y or Zr: 2.1 times as large on 5 values (mark 20%); the changes are 46% off; 2 of 2 go the right way. This missed our marks. A remanent value counts only the part of a film that is polar and switches."], "agreement": {"margin": 0.3, "all methods": {"on_each_pair's_order": {"agree": 1, "disagree": 0}}, "r²SCAN against r²SCAN+rVV10": {"on_each_pair's_order": {"agree": 1, "disagree": 0}, "mean_difference": -1.75, "mean_absolute_difference_as_percent_of_the_mean_size": 3.5}, "PBEsol against r²SCAN+rVV10": {"on_each_pair's_order": {"agree": 1, "disagree": 0}, "mean_difference": 0.85, "mean_absolute_difference_as_percent_of_the_mean_size": 1.7}, "LDA against r²SCAN+rVV10": {"on_each_pair's_order": {"agree": 1, "disagree": 0}, "mean_difference": 2.25, "mean_absolute_difference_as_percent_of_the_mean_size": 4.5}}}, {"quantity": "the polarisation that reverses across the cation planes, in μC/cm²", "methods_and_checks": ["DFT, from structures that the learned potential PET-MAD proposed. Each semilocal functional has its own relaxations, and any other method is a single point on those of r²SCAN+rVV10. The nearest checks against measurements follow, for r²SCAN+rVV10. The polarisation by the tetragonal route, against spontaneous ones inferred from Y-doped HfO2 films: 12% off on 3 values (mark 20%). This met our marks. That polarisation, against √3 times the remanent one of (111) HfO2 films with Ce, Y or Zr: 2.1 times as large on 5 values (mark 20%); the changes are 46% off; 2 of 2 go the right way. This missed our marks. A remanent value counts only the part of a film that is polar and switches."], "agreement": {"margin": 0.3, "all methods": {"on_each_pair's_order": {"agree": 1, "disagree": 0}}, "r²SCAN against r²SCAN+rVV10": {"on_each_pair's_order": {"agree": 1, "disagree": 0}, "mean_difference": 1.15, "mean_absolute_difference_as_percent_of_the_mean_size": 1.7}, "PBEsol against r²SCAN+rVV10": {"on_each_pair's_order": {"agree": 1, "disagree": 0}, "mean_difference": -0.25, "mean_absolute_difference_as_percent_of_the_mean_size": 0.4}, "LDA against r²SCAN+rVV10": {"on_each_pair's_order": {"agree": 1, "disagree": 0}, "mean_difference": 0.0, "mean_absolute_difference_as_percent_of_the_mean_size": 0.6}}}]}